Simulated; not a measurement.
{"formula": "YNi2P2", "space_group": "P4/nmm", "property": "Bader charges", "method": {"name": "r²SCAN, with Bader's analysis of the density", "program": "our DFT code", "known_error": "In our tests on over 100 crystals, our DFT code's and VASP's mean charges of an element differed by 0.01 e in the median, and by about 0.3 e at most, in perchlorates, where our DFT code's match a calculation with all the electrons."}, "notes": ["Sites are numbered by element in the order of the structure's list, and are given only where an element's atoms differ by 0.05 e or more.", "A Bader charge is not an oxidation state: in a salt it's usually smaller, and in an alloy it also counts how the atoms share the space.", "Our own script averages the atoms' charges, and gives any maximum of the density on a bond between two like atoms of a non-metal or metalloid to those atoms.", "Electrons between the atoms, as in an electride, count as an atom's unless the density has a maximum there."], "values": {"mean_charges_e": {"Y": 1.77, "Ni": -0.13, "P": -0.76}, "charges_of_unlike_sites_e": {"Ni1": -0.08, "Ni2": -0.18, "P1": -0.58, "P2": -0.94}, "mean_basin_volumes_Å3": {"Y": 13.9, "Ni": 11.9, "P": 16.6}}, "structure": {"origin_choice": 2, "cell": {"a": 3.969, "c": 9.002}, "sites": [["Y", "2c", 0.25, 0.25, 0.2519], ["Ni", "2a", 0.75, 0.25, 0], ["Ni", "2c", 0.25, 0.25, 0.6166], ["P", "2b", 0.75, 0.25, 0.5], ["P", "2c", 0.25, 0.25, 0.8694]], "relaxed_in": "r²SCAN", "starting_structure": "a calculated one from the Alexandria database"}, "ground_state": {"method": "r²SCAN", "program": "our DFT code", "energy_above_hull_meV_per_atom": 30, "magnetic_order": "none"}, "notes_on_the_results": {"notes": ["The remaining notes are on the crystal's structure and ground state.", "The crystal lies 30 meV per atom above another structure of this formula, a measured one (COD 1538586) in space group I4/mmm."]}, "run_times": {"this_property": ["Our DFT code, r²SCAN single point with Bader charges (10 atoms, 648 k-points): 24 s on 4 vCPUs (AMD EPYC)."]}}